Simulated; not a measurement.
{"formula": "Tl2AgPaS4", "space_group": "P2/m", "property": "electric field gradients and quadrupole couplings", "method": {"name": "r²SCAN+rVV10", "program": "dft", "known_error": "In our tests on 74 crystals, 83 quadrupole couplings of various elements lay typically 10% from the measured ones, and within 25% four times in five, though small ones can be far off."}, "notes": ["The gradients are for atoms at rest. Vzz is the tensor's principal value of largest size. A coupling is the size of eQVzz/h, for the isotope's tabulated quadrupole moment Q (Stone, IAEA, INDC(NDS)-0833, 2021). A site's number counts its element's sites in the structure's order.", "Spin–orbit coupling is left out, which can move the gradients at and beside Tl and Pa. In our tests it moved some heavy elements' by next to nothing, and Bi's in Bi₂Se₃ by over half.", "We haven't compared a gradient at Tl1 and Tl2 with measurement, so the known error doesn't cover it.", "The remaining notes are on the crystal's structure and ground state.", "Few compounds of Pa have been made, so a missing competing phase is likelier than usual.", "r²SCAN+rVV10 puts Cu's and Ag's filled d levels too high, so such a compound's gap is typically 0.6 to 1.1 eV too narrow, and can close.", "With spin–orbit coupling a gap in r²SCAN+rVV10 is usually too narrow, so it needn't be nearer the real one than the gap without."], "structure": {"cell": {"a": 6.418, "b": 4.09, "c": 7.863, "beta": 107.32}, "sites": [["Tl", "1a", 0, 0, 0], ["Tl", "1e", 0.5, 0.5, 0], ["Ag", "1f", 0, 0.5, 0.5], ["Pa", "1g", 0.5, 0, 0.5], ["S", "2m", 0.2558, 0, 0.7055], ["S", "2n", 0.2741, 0.5, 0.3008]], "relaxed_in": "r²SCAN+rVV10", "starting_structure": "a calculated one from the Alexandria database"}, "values": {"sites": {"Tl1": {"Vzz_1e21_V_per_m2": -9.07, "asymmetry": 0.26}, "Tl2": {"Vzz_1e21_V_per_m2": -7.53, "asymmetry": 0.58}, "Ag": {"Vzz_1e21_V_per_m2": -1.49, "asymmetry": 0.72}, "Pa": {"Vzz_1e21_V_per_m2": null}, "S1": {"Vzz_1e21_V_per_m2": -3.77, "asymmetry": 0.39, "Vzz_axis": "at 13° to its shortest bond (to Pa)", "isotope": "33S", "quadrupole_coupling_size_MHz": 6.32, "highest_NQR_line_MHz": 3.24}, "S2": {"Vzz_1e21_V_per_m2": 2.04, "asymmetry": 0.26, "Vzz_axis": "along c", "isotope": "33S", "quadrupole_coupling_size_MHz": 3.42, "highest_NQR_line_MHz": 1.73}}}, "ground_state": {"method": "r²SCAN+rVV10", "program": "dft", "energy_above_hull_meV_per_atom": 0, "magnetic_order": "none"}, "notes_on_the_results": {"notes": ["In 10²¹ V/m², Vzz comes out as +31.2 (asymmetry 0.79) at Pa. That isn't given as a value, since the f shell may be partly filled, and this calculation can't be relied on for which of its orbitals are filled.", "By Löwdin's projections, S1's p orbital along the axis of Vzz holds 1.51 electrons, and the two across it 1.53 each on average; S2's p orbital along the axis of Vzz holds 1.50 electrons, and the two across it 1.51 each on average. These counts move charge from anions to cations, so they compare only between sites with like neighbours, and to about 0.03 electron. In our tests an imbalance of under 0.2 electron followed the gradient poorly."]}, "run_times": {"this_property": ["r²SCAN+rVV10 single point with electric field gradients (8 atoms, 200 k-points): 63 s on 4 vCPUs (Intel Xeon).", "r²SCAN+rVV10 single point (8 atoms, 200 k-points): 72 s on 4 vCPUs (Intel Xeon).", "Together these used 9.0 vCPU-minutes."]}}